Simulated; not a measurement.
{"formula": "Mg2Pd3Au4", "space_group": "C2/m", "property": "band gap", "method": {"name": "HSE06, without phonons or spin–orbit coupling", "program": "dft", "known_error": "In our tests HSE06 closed several narrow gaps, of up to 0.3 eV, and an optical one of 0.75 eV. A zero can also be false where the real crystal has a lower symmetry."}, "structure": {"cell": {"a": 9, "b": 4.056, "c": 8.503, "beta": 108.48}, "sites": [["Mg", "4i", 0.3304, 0, 0.7712], ["Pd", "2a", 0, 0, 0], ["Pd", "4i", 0.3336, 0, 0.4444], ["Au", "4i", 0.0036, 0, 0.3345], ["Au", "4i", 0.3347, 0, 0.1091]], "relaxed_in": "r²SCAN", "starting_structure": "a calculated one from the Alexandria database"}, "values": {"band_gap_eV": 0.0, "band_gap_with_spin_orbit_eV": null}, "ground_state": {"method": "r²SCAN", "program": "dft", "energy_above_hull_meV_per_atom": 45, "band_gap_eV": 0.0, "band_gap_with_spin_orbit_eV": 0.0, "magnetic_order": "none"}, "notes_on_the_results": {"notes": ["HSE06 with spin–orbit coupling wasn't run, since so plain a metal would have no gap with it either."]}, "run_times": {"this_property": ["HSE06 single point with band energies (9 atoms, 120 k-points, bands at 9 k-points): 19 s on 16 vCPUs (AMD EPYC)."]}}